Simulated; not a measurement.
{"formula": "CsFePO4·6H2O", "space_group": "Imm2", "property": "relaxed structure and formation energy", "method": {"name": "r²SCAN+U (U = 2.5 eV on Fe)", "program": "dft", "known_error": "On oxides and halides with a U in our tests, it missed measured formation enthalpies by 0.03 eV per atom and volumes by 1% on average. Its competing phases and elements may have used one too. Put on one zero, their energies agreed within 0.13 meV per atom in nine of ten, but about one magnetic run in fifty ended in another state."}, "notes": ["A learned potential took the relaxation's first steps, and DFT finished it. No distortion of lower symmetry was looked for, except any that an order of spins or orbitals brings, so the crystal may be unstable against one.", "The hull is built from a list of measured and predicted phases of these elements, in the same method. Most of those were relaxed by a learned potential and then loosely by DFT, which in a few left the potential's cell as it was.", "The energies of the metals with a U, and of O₂, F₂ and Cl₂, each have a shift that is fitted to measured formation enthalpies.", "The formation energy leaves out zero-point energy, which matters with so much hydrogen.", "A label such as H1 counts that element's sites, in the structure's order.", "The formation energy is relative to bcc Cs, Fe's fitted energy, H₂ molecules, black P (measured enthalpies usually start from red P or else from white P, which lies higher) and O₂'s fitted energy.", "In our tests on oxides, the gap in r²SCAN with a U missed measured ones by 0.5 eV on average, and was about as often too wide as too narrow.", "r²SCAN+U can choose the wrong magnetic order, or give one to a crystal that really has none.", "With a U, an order of the d orbitals can distort a crystal far more than it really does."], "caution": "Some of these results are doubtful; see the notes after them.", "structure": {"cell": {"a": 6.942, "b": 7.243, "c": 10.116}, "sites": [["Cs", "2a", 0, 0, 0], ["Fe", "2b", 0, 0.5, 0.2661], ["H", "4c", 0.3834, 0, 0.4954], ["H", "4d", 0, 0.3842, 0.5258], ["H", "8e", 0.1732, 0.1992, 0.6993], ["H", "8e", 0.215, 0.1833, 0.3159], ["P", "2a", 0, 0, 0.4976], ["O", "2b", 0, 0.5, 0.0518], ["O", "2b", 0, 0.5, 0.4739], ["O", "4c", 0.1814, 0, 0.4088], ["O", "4d", 0, 0.174, 0.5862], ["O", "8e", 0.2268, 0.3032, 0.269]], "relaxed_in": "r²SCAN+U (U = 2.5 eV on Fe)", "before_relaxation": {"source": "a calculated one from the Materials Project", "space_group": "F-43m", "cell": {"a": 10.162}, "sites": [["Cs", "4a", 0, 0, 0], ["Fe", "4c", 0.25, 0.25, 0.25], ["H", "48h", 0.1917, 0.1917, 0.5157], ["P", "4b", 0.5, 0.5, 0.5], ["O", "16e", 0.5887, 0.5887, 0.5887], ["O", "24g", 0.0384, 0.25, 0.25]]}}, "values": {"formation_energy_eV_per_atom": -1.445, "energy_above_hull_meV_per_atom": 0, "band_gap_eV": 3.14, "gap_is_direct": false, "least_direct_gap_eV": 3.23, "density_g_per_cm3": 2.56, "volume_Å3_per_atom": 10.17, "magnetic_order": "ferromagnetic", "kind_of_order_is_decided_in_this_method": false, "net_moment_μB_per_formula_unit": 4.0, "dimensions_of_bonding": 3, "is_polar": true, "nearest_neighbours_Å": {"H–O": 0.99, "P–O": 1.55, "Fe–O": 2.1, "Cs–O": 3.33}, "neighbours": {"Cs": "12 O at 3.33 to 3.84 Å [12 more O at 4.29 to 4.37 Å]", "Fe": "6 O (1 at 2.10, 4 at 2.12 and 1 at 2.17 Å) [FeO₆ octahedron, angles 84 to 96°]", "H1, H2, H3 and H4": "1 O at 0.99 Å, facing 1 O at 1.64 to 1.67 Å (O–H···O 170 to 177°)", "P": "4 O at 1.55 Å", "O1 and O2": "2 H at 0.99 Å (110 to 116° apart), 1 Fe at 2.10 to 2.17 Å and 2 Cs at 3.48 to 3.66 Å", "O3 and O4": "1 P at 1.55 Å", "O5": "2 H at 0.99 Å (112° apart), 1 Fe at 2.12 Å and 2 Cs at 3.33 and 3.84 Å"}, "lowest_mixture_of_other_formulas": [{"formula": "H2O", "space_group": "Cmc2_1", "share_of_atoms": 0.45, "formation_energy_eV_per_atom": -1.094, "structure_is_from": "the Materials Project"}, {"formula": "Cs2HPO4·2H2O", "space_group": "P2_1/c", "share_of_atoms": 0.28, "formation_energy_eV_per_atom": -1.784, "structure_is_from": "the Materials Project"}, {"formula": "Fe3(PO4)2·4H2O", "space_group": "P2_1/c", "share_of_atoms": 0.25, "formation_energy_eV_per_atom": -1.663, "structure_is_from": "the Materials Project"}, {"formula": "Fe3O4", "space_group": "Imma", "share_of_atoms": 0.018, "formation_energy_eV_per_atom": -1.65, "structure_is_from": "the Materials Project"}, {"formula": "Fe", "share_of_atoms": 0.003}], "energy_above_that_mixture_meV_per_atom": -8}, "notes_on_the_results": {"notes": ["Another state ties with parallel spins, which are shown by convention.", "The lowest orders that were compared lie within 1 meV per magnetic atom of each other, so in this method the crystal would order only below about 10 K, if at all, unless other pairs of spins couple more strongly.", "The crystal's relaxation began in space group F-43m with 25 atoms in the primitive cell, and didn't keep that symmetry.", "No other structure of this formula was found to lie lower.", "The lowest calculated mixture of competing phases rests on the fitted energy of Fe, with which that metal's compounds are usually off by 0.1 eV for each of its atoms, and seldom by over 0.3. Alloys and other metal-rich compounds of Fe are left out in r²SCAN+U, and one of them might lower the mixture.", "The magnetic order is undecided, since the lowest states are too close to rank with confidence.", "Occupations of the d shells' natural orbitals, out of 1 for each spin, with U = 2.5 eV on Fe: Fe, majority 1.00 × 3, 0.99 × 2 and minority 0.99, 0.09, 0.08, 0.02 × 2.", "The electrons with a U may settle in several states, and this is the lowest that a search found in this cell. The orbitals with a U have less symmetry than the starting structure, and the atoms were free to follow.", "The band gap runs from the top of the valence bands at the zone-boundary point k = (0, 0, 1) in the minority spin to the bottom of the conduction bands at Γ in the other. The least direct gap within one spin lies at Γ. Here k is in the reciprocal axes of the conventional cell."]}, "run_times": {"relaxation_and_ground_state": ["The learned potential PET-OMat, first guess at the structure, which DFT may not use (25 atoms): 11 s on 4 vCPUs (AMD EPYC).", "r²SCAN+U single point, 3 runs (25 atoms, spin-polarised): from 24 s (4×4×4 k-mesh) to 44 s (48 k-points) on 4 vCPUs (AMD EPYC), summing to 99 s.", "r²SCAN+U search for the lowest filling of the orbitals, 3 runs (25 atoms, spin-polarised, light settings): from 13 s (16 k-points) to 60 s (2×2×2 k-mesh) on 4 vCPUs (AMD EPYC), summing to 1.9 min.", "r²SCAN+U single point, 10 runs (25 atoms): from 13 s (3×3×3 k-mesh, spin-polarised, light settings) to 28 s (4×4×4 k-mesh, spin-polarised) on 4 vCPUs (AMD EPYC), summing to 3.5 min.", "r²SCAN+U single point, 4 runs (50 atoms, spin-polarised, light settings): from 14 s (32 k-points) to 17 s (24 k-points) on 16 vCPUs (AMD EPYC), summing to 60 s.", "r²SCAN+U relaxation, 4 runs (spin-polarised): from 17 s (25 atoms, 144 k-points, 2 steps) to 44 s (25 atoms, 4×4×4 k-mesh, 12 steps) on 16 vCPUs (AMD EPYC), summing to 2.0 min.", "r²SCAN+U single point with band energies, 2 runs (25 atoms, 144 k-points, spin-polarised): 15 s (bands at 11 k-points) and 25 s (bands at 55 k-points) on 16 vCPUs (AMD EPYC).", "Together these used 88 vCPU-minutes."]}}